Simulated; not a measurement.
{"material": "amorphous Al₈₀Mg₁₄Zr₆ oxide", "nominal_atomic_percent": {"Al": 32.52, "Mg": 5.69, "O": 59.35, "Zr": 2.44}, "how_its_cells_were_made": "The learned potential PET-MAD-S 1.6 cooled 6 melts of about 98 atoms (starting temperature 3000 to 3300 K) at 66 to 73 K/ps, with its pressure corrected to DFT's, to 45% of their starting temperature, and then to 300 K in a few ps. VASP, in r²SCAN+rVV10 without spin, then relaxed each glass's atoms and volume at 0 K. Springs kept the hot anions from pairing. So fast a quench leaves more disorder than a real glass has, and the composition may really crystallise or unmix.", "cell": "Number 5 of 6. One cell's values scatter about the glass's.", "atoms_in_the_cell": {"Al": 32, "Mg": 6, "O": 58, "Zr": 2}, "structure": {"method": "A learned potential's quench, last relaxed in r²SCAN+rVV10 by our DFT code.", "cubic_cell_side_angstrom": 10.282, "positions_angstrom": {"Al": [[6.39, 5.41, 7.79], [7.36, 0.06, 8.84], [1.43, 6.58, 8.5], [5.6, 8.98, 0.64], [1.61, 1.52, 3.71], [7.96, 6.12, 4.47], [8.0, 6.61, 1.57], [2.61, 1.57, 0.82], [5.79, 4.72, 0.65], [7.34, 7.41, 9.41], [7.31, 10.18, 2.85], [7.24, 0.41, 5.91], [9.73, 3.84, 5.13], [2.38, 8.83, 0.58], [5.28, 5.07, 3.39], [8.45, 2.81, 7.57], [1.43, 2.53, 6.89], [2.19, 4.27, 4.28], [8.63, 7.98, 6.99], [5.29, 8.65, 7.44], [9.21, 4.88, 9.6], [4.25, 2.82, 7.23], [10.21, 8.81, 9.07], [6.33, 3.2, 5.47], [9.68, 9.35, 4.58], [2.03, 4.06, 9.06], [2.19, 8.96, 3.68], [10.15, 4.81, 2.47], [10.23, 1.07, 9.17], [5.37, 1.75, 0.02], [2.42, 0.01, 8.22], [2.92, 4.13, 1.77]], "Mg": [[4.59, 1.69, 3.45], [10.15, 0.08, 2.02], [4.29, 6.89, 9.35], [3.93, 0.2, 5.85], [0.52, 6.86, 5.76], [5.32, 8.31, 3.77]], "O": [[2.55, 0.18, 10.0], [9.34, 4.12, 0.97], [5.77, 9.49, 2.34], [0.15, 0.56, 4.02], [2.7, 3.74, 7.4], [6.1, 3.44, 3.66], [5.0, 6.73, 7.34], [5.63, 4.14, 6.84], [1.38, 7.95, 9.69], [0.65, 10.13, 8.06], [6.21, 6.45, 4.08], [2.69, 1.25, 7.01], [1.59, 4.97, 2.52], [4.76, 2.22, 8.77], [7.49, 2.13, 6.27], [8.71, 6.46, 10.2], [8.08, 1.24, 2.0], [10.21, 7.51, 7.72], [4.29, 1.48, 1.39], [2.17, 6.65, 6.82], [1.56, 9.05, 2.07], [6.99, 7.84, 0.89], [2.64, 3.3, 0.28], [5.81, 8.34, 9.12], [3.81, 5.11, 4.57], [8.87, 7.23, 5.41], [7.99, 4.25, 8.46], [4.45, 4.99, 1.78], [5.93, 5.69, 9.53], [4.82, 2.08, 5.65], [2.98, 0.31, 4.07], [6.94, 5.21, 1.87], [0.49, 5.05, 8.87], [6.39, 10.14, 7.36], [0.92, 8.46, 4.78], [8.63, 9.61, 6.05], [9.48, 3.44, 3.41], [8.38, 8.86, 8.75], [7.49, 6.8, 7.69], [9.95, 3.0, 6.67], [1.3, 1.54, 1.94], [1.5, 2.75, 5.04], [8.01, 4.53, 5.28], [8.66, 9.12, 3.12], [6.38, 3.08, 0.62], [4.0, 8.2, 0.6], [3.59, 9.16, 7.65], [6.31, 0.27, 10.21], [9.03, 6.16, 2.93], [8.53, 1.42, 8.67], [6.59, 0.57, 4.31], [0.68, 5.11, 4.92], [2.81, 5.69, 9.31], [3.07, 3.04, 3.18], [5.07, 8.7, 5.66], [9.97, 10.11, 0.09], [0.97, 2.43, 8.79], [3.44, 7.76, 3.94]], "Zr": [[3.77, 6.82, 5.75], [7.83, 3.12, 2.16]]}}, "density": {"method": "The volume that VASP's r²SCAN+rVV10 gave after the learned potential's quench.", "known_error": "It was 4% from the measured density (root mean square) in 45 oxide glasses and dense films.", "g_per_cm3": 3.24}, "thermal_conductivity": {"method": "Calculated by the harmonic theory of Allen and Feldman, in r²SCAN+rVV10 without spin, by our plane-wave PAW DFT code. That relaxed the cell's atoms again at its volume, to 0.003 eV/Å, and found its force constants by perturbation theory, at 500 eV and Γ. They were interpolated to 4×4×4 wavevectors, with the long-ranged forces of the Born charges. A mode's diffusivity sums its couplings to the others by the heat flux, and we gave that sum's delta function a Gaussian's standard deviation of 1.5 meV, which is four spacings of the lower half of the modes. The modes have Bose–Einstein statistics, and the structure is frozen at every temperature. Anharmonicity, the long free paths of sound waves, any electrons' heat and a film's interfaces are left out.", "known_error": "It usually reads low, and it failed its check on films. For about 55 bulk oxide glasses at room temperature, it gave a median 0.8 of the measured value, and 0.65 to 1.1 for eight in ten. About a quarter of those were measured as diffusivities, which we multiplied by our own heat capacities. For 19 oxide and nitride films the median was 0.8 too, but that range was 0.5 to 1.6, and it predicted the changes between one laboratory's films no better than assuming none. In–Zn and In–Ga–Zn oxides read 0.45 to 0.75, and no oxide of Hf or Zr could be checked. Other temperatures are nearly unchecked, and the cold values can be much lower still, as Si₃N₄'s was at 100 K.", "at_300_k_w_per_m_k": 1.36, "along_x_y_and_z_at_300_k_w_per_m_k": [1.36, 1.29, 1.42], "by_temperature_w_per_m_k": {"100 K": 0.533, "150 K": 0.832, "200 K": 1.06, "250 K": 1.23, "300 K": 1.36, "400 K": 1.52, "500 K": 1.61, "600 K": 1.67}}, "dielectric_response": {"method": "Perturbation theory in r²SCAN+rVV10 by our DFT code, on a shifted 2×2×2 mesh, with the ions' part from the harmonic modes at Γ. One soft mode can dominate that part in a cell.", "known_error": "These weren't themselves checked against measurements. In 356 oxide cells both constants were a median 2% above those of a method in VASP, whose static constant erred by about 25% against measured oxides. That one was 1.6 to 1.8 times too high for five of nine films with much La or Zr, and only 0.4 to 0.6 of the four highest measured constants, those of Nb₂O₅, SrTa₂O₆, LaLuO₃ and a bismuth borate.", "electronic_dielectric_constant": 2.89, "static_dielectric_constant": 10.0, "mean_born_charges_e": {"Al": 2.73, "Mg": 2.04, "O": -1.87, "Zr": 4.38}}, "run_times": ["r²SCAN+rVV10 relaxation, perturbation theory with a field and Allen–Feldman sums in our DFT code (98 atoms): 348 s on 16 vCPUs (AMD EPYC)."]}